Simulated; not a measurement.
{"formula": "Ca2Ge3O8", "space_group": "C2/m", "property": "point defect", "of": {"defect": "N on O's site", "site": ["O", "4i", 0.0972, 0, 0.4031]}, "method": {"name": "HSE06 supercell at one k-point, with the atoms held where r²SCAN left them after a search in PBEsol, and corrected for its size", "program": "VASP 6.6.1, with our DFT code for the band gap and the permittivities, and pydefect 0.10.1 for the correction"}, "notes": ["Only the nearest neighbours are listed, so longer bonds may be left out.", "The remaining notes are on the crystal's structure and ground state.", "The gap in r²SCAN is typically 20 to 30% too narrow, by our tests."], "caution": "Some of these results are doubtful; see the notes after them.", "values": {"host_band_gap_eV": 5.06, "stable_charges": [0, -1], "further_charges_may_be_stable": true, "transition_levels": [{"charges": "0/-1", "above_valence_band_eV": 1.99, "below_conduction_band_eV": 3.07}]}, "structure": {"cell": {"a": 11.143, "b": 5.88, "c": 4.92, "beta": 110.17}, "sites": [["Ca", "4i", 0.2771, 0, 0.8354], ["Ge", "2a", 0, 0, 0], ["Ge", "4h", 0, 0.2642, 0.5], ["O", "4i", 0.0972, 0, 0.4031], ["O", "4i", 0.3948, 0, 0.5387], ["O", "8j", 0.0983, 0.2205, 0.8899]], "relaxed_in": "r²SCAN", "starting_structure": "a calculated one from the Open Quantum Materials Database"}, "ground_state": {"method": "r²SCAN", "program": "our DFT code", "energy_above_hull_meV_per_atom": 18, "magnetic_order": "none"}, "notes_on_the_results": {"notes": ["Charges from +1 to −1 were calculated, in a supercell of 78 atoms whose images lie 9.8 Å apart. There, at one mean-value k-point, away from Γ, VASP relaxed ten defect structures with PBEsol, and then, with r²SCAN, the best at each charge that the defect held. A relaxation stops, often at its first step in the second functional, once it is predicted to gain under 4 meV more in the first or 8 meV in the second, and that gain is counted. One that runs out of steps may have up to 50 meV left. The size correction (after Kumagai and Oba) uses a static permittivity of 8.2 to 12.4 by axis. Of three sites it is on the one that is lowest at a charge of −1, by 0.64 and 0.65 eV in PBEsol. Its other charges were started only there, and on another site its levels may differ.", "VASP then ran HSE06 on three of the defect's structures and on the perfect cell, with the atoms held. Those are the states that were stable in r²SCAN or might become so, and the hybrid hasn't tested any other charge. The valence-band top is the perfect cell's highest level, moved by r²SCAN's step from its k-point to the true top, and the gap of 5.1 eV is HSE06's by our DFT code.", "The study in r²SCAN has these doubts. At a charge of +1, but for the move of the valence-band top to HSE06's, holes are bound hardly more deeply than in the perfect crystal, if at all, and may lie on the host. So that charge isn't counted. Whether a charge more positive than 0 is stable isn't known, since that turns on an energy that this method can't give. The hybrid ran only on its structures, so a level beside a charge of +1 isn't settled here either.", "As the Fermi level rises through the gap, the defect's charge goes from 0 to −1. (0/−1) lies 1.99 eV above the valence-band top and 3.07 eV below the conduction-band bottom. No positive state was found to be stable in the gap (though the crossing (+1/0) lies only 0.48 eV inside the valence band).", "Counting from the valence-band top, the study from r²SCAN's energies, in the same gap, has (+1/0) at 0.21 eV; (0/−1) at 2.08 eV. Not all of that study's levels are settled.", "At a charge of −1, it has 3 Ge at 1.88 to 1.96 Å and 1 Ca at 2.34 Å, where O had 3 Ge at 1.90 to 2.04 Å and 1 Ca at 2.37 Å. At a charge of 0, with one unpaired electron and 70% of the atoms' spin on one N, it has 3 Ge at 1.91 to 2.03 Å and 1 Ca at 2.46 Å, where O had 3 Ge at 1.90 to 2.04 Å and 1 Ca at 2.37 Å.", "At a charge of +1, HSE06 leaves a force of 1.4 eV/Å, net of any in the perfect cell, on an atom of a localised state that misses being stable by 0.48 eV, so that state might gain up to some tenths of an eV by relaxing.", "HSE06 often makes so wide a gap too narrow, by a few tenths of an eV or, in the widest, by over 2 eV, so levels may lie further from one edge or both than is given, and one just inside the true gap may be missed."], "on_the_method": {"known_error": "Only two deep acceptors' levels were checked, which were 0.06 and 0.13 eV deeper than measured."}}, "run_times": {"this_property": ["Our DFT code, r²SCAN single point (13 atoms, 60 k-points): 5 s on 4 vCPUs (Intel Xeon).", "Our DFT code, HSE06 single point with band energies (13 atoms, 32 k-points, bands at 4 k-points): 42 s on 16 vCPUs (AMD EPYC).", "Our DFT code, r²SCAN single point with band energies (13 atoms, 135 k-points, bands at 4 k-points): 11 s on 4 vCPUs (AMD EPYC).", "Our DFT code, r²SCAN DFPT Γ-point phonons, permittivity and Born charges with their ground state (13 atoms, 60 k-points, further k-points of its own for the field's response): 46 s on 4 vCPUs (Intel Xeon 6975P-C).", "pydefect, finite-size charge corrections, 12 runs: 2 to 3 s each on 4 vCPUs (AMD EPYC), summing to 32 s.", "Its runs, timed or not, include those on the perfect crystal, and the semilocal search for the defect's structures."]}}